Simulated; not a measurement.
{"formula": "InSb2Se4Br", "space_group": "C2/m", "property": "band gap", "method": {"name": "HSE06, without phonons or spin–orbit coupling, but for the values that name the coupling", "program": "dft", "known_error": "In our tests on 150 semiconductors to which it gave 1 to 4 eV, HSE06 missed the measured gap by 0.3 eV on average, and was up to about 1 eV too narrow in ionic ones."}, "notes": ["HSE06's band edges were sought on its k-mesh, at points where the ground state's bands lie at or near their edges, and where its own levels pointed to a narrower gap. So a place that symmetry doesn't fix is usually taken from those bands, and is only rough.", "The change that spin–orbit coupling makes to the gap is from HSE06 made self-consistent with it.", "In our tests on 16 gaps under 4 eV, HSE06 with the coupling was 0.2 eV narrower than measured on average, and it can be 1 eV narrower in an ionic crystal.", "Coordinates of k are in the reciprocal axes of the conventional cell."], "values": {"band_gap_eV": 1.6, "gap_type": "indirect", "valence_top_at": "near k = (0.52, 0, 0.04)", "conduction_bottom_at": "near k = (0.5, 0, −0.5)", "least_direct_gap_eV": 1.69, "least_direct_gap_at": "near k = (0.52, 0, 0.04)", "band_gap_with_spin_orbit_eV": 1.53, "least_direct_gap_with_spin_orbit_eV": 1.61}, "measured": ["Measured: band gap 1.35 eV (UV-vis diffuse reflectance)."], "structure": {"cell": {"a": 20.929, "b": 4.005, "c": 12.056, "beta": 118.65}, "sites": [["In", "4i", 0.1636, 0, 0.4394], ["Sb", "4i", 0.2038, 0, 0.0933], ["Sb", "4i", 0.4523, 0, 0.2222], ["Se", "4i", 0.0381, 0, 0.2162], ["Se", "4i", 0.1798, 0, 0.8594], ["Se", "4i", 0.2877, 0, 0.6556], ["Se", "4i", 0.4015, 0, 0.9768], ["Br", "4i", 0.395, 0, 0.4669]], "relaxed_in": "r²SCAN+rVV10", "starting_structure": "a measured one from the Crystallography Open Database"}, "ground_state": {"method": "r²SCAN+rVV10", "program": "dft", "energy_above_hull_meV_per_atom": 0, "band_gap_eV": 1.27, "band_gap_with_spin_orbit_eV": 1.21, "magnetic_order": "none"}, "notes_on_the_results": {"notes": ["At their nearest, the two edges' k-points lie 0.27 Å⁻¹ apart."]}, "run_times": {"this_property": ["HSE06 single point with band energies (16 atoms, 48 k-points, bands at 6 k-points): 34 s on 32 vCPUs (AMD EPYC).", "HSE06 single point with band energies (16 atoms, 12 k-points, bands at 3 k-points): 27 s on 16 vCPUs (AMD EPYC).", "HSE06+SOC single point with band energies (16 atoms, 12 k-points, bands at 3 k-points): 3.0 min on 32 vCPUs (AMD EPYC).", "Together these used 2.0 vCPU-hours."]}}